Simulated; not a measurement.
{"property": "hyperfine couplings of a paramagnetic defect, as ESR and ENDOR would see them", "host": "bixbyite In₂O₃", "formula": "In2O3", "defect": "an interstitial O", "symbol": "O_i", "charge": -1, "spin_S": "1/2", "method": "Every coupling is calculated by DFT, and not measured, in the plane-wave PAW program VASP 6.6.1 (a patched build), with the tensors as in Szász, Hornos, Marsman and Gali (Phys. Rev. B 88, 075202). Each is under its method's name: the screened hybrid HSE06; DD-PBE0, an unscreened hybrid with a share of 1/ε∞ = 0.232 of exact exchange (with ε∞ from r²SCAN in our DFT code); the meta-GGA r²SCAN; or the GGA PBEsol. With less exact exchange a trapped carrier tends to spread further. The cell has 160 sites, on r²SCAN's lattice from our DFT code, with the Γ point alone, a cutoff of 400 eV and the PAW files In_d and O. The starting structure and the spin came from an earlier search over sites, shapes and spins, in r²SCAN and HSE06 in our DFT code. HSE06 relaxed it at that spin, aiming at forces under 0.05 eV/Å. Each method was then made self-consistent at that one structure and spin, from HSE06's orbitals. The contact term includes VASP's perturbative term for the core's polarisation at O, which VASP finds with a GGA's potential in every method. It leaves out the frozen core's polarisation at In. The calculation is scalar-relativistic, with no spin–orbit coupling, and so has no g shift and no orbital term. It has no vibrations either. Nuclear spins, moments and abundances are from EasySpin's table, after Stone (IAEA INDC(NDS)-0658 and 0650).", "lab_check": "For nuclei other than transition-metal guests' own, the method passed its check against 73 measured couplings of 45 centres: HSE06's median error in a coupling's size was 7%, with 65 within 30%. DD-PBE0's was 7%, r²SCAN's 10% and PBEsol's 19%. HSE06's median error in 16 measured quadrupole couplings' sizes was 8%, and 58 of 71 centres had the point group of their source's model. Signs weren't checked, and many of the measured values were read from abstracts or from others' tables. Another 8 measured centres have no finished calculation.", "known_error": "In tests in HSE06 on a few centres, the largest coupling of the atom with the most spin changed by up to 7% in a cell twice as large (5 centres, in SiC, AlN, Si₃N₄ and HfO₂), by up to 3% with a higher cutoff and finer grids (9 centres), and by under 1% when relaxed further (10). In the first two of those tests, weaker couplings changed by up to 11% and 6%. All of those were at the Γ point. For five more centres in smaller cells of InGaZnO₄, In₂O₃ and ZnO, three of them at a mean-value point, the higher cutoff and finer grids changed none by over 4%. In narrower gaps the spin reaches further, and the errors are larger: for Se⁺ in Si, in PBEsol, 512 sites on a mesh changed the nearest Si's coupling by about 20%, and a weaker one by over a factor of two. Each PAW file was tested on a few small radicals or free ions, against all-electron X2C in PySCF in the same functional, with the coupling's operator by our own code. Each isotope below has VASP's error in a for the worst test with s-like spin, and for the worst with pure p or d spin, whose a comes from polarisation alone, where there was such a test. Those errors are percentages of the all-electron HSE06 value, and a positive one lies on the side away from zero. With p or d spin, much of r²SCAN's and PBEsol's difference from HSE06 in a is this error in the core's treatment, so b and the atoms' spins compare the functionals more fairly. The field gradients weren't tested in that way. Quadrupole couplings of B, Zn, Ga, Ge and In may be somewhat off. Searching 61 defects again, with three times the random moves, found a lower state at 7 of their 183 stable charges (4%).", "definitions": "Couplings are for H = S·A·I, with the state's whole spin S, and include the sign of the isotope's magnetic moment. The isotropic part a is the contact term. The axial part b is half of the dipolar principal value of largest size, so an axial tensor has a + 2b along its axis and a − b across it. At g = 2, 28.0 MHz splits a line by 1 mT. Vzz is the electric field gradient's principal value of largest size, and η is |Vxx − Vyy|/|Vzz|. In the methods other than HSE06, b and Vzz are from the principal values whose axes lie nearest to HSE06's. An atom's spin is the net spin, in electrons, of all the space that is nearer to it than to any other atom, so a vacancy's is shared among its neighbours. The parts by angular momentum are those within its PAW sphere, which misses much of a diffuse orbital and can take in some of a neighbour's. Places are in Å from the defect's middle. They and the axes are in the Cartesian frame of the primitive cell below. A small v is a vacancy.", "notes": ["In the search this charge was never the lowest, at any Fermi level in the gap, so it would be seen only out of equilibrium, as after light or irradiation."], "structure_in_HSE06": {"in_words": "One O lies between the sites, with 4 In at 2.15 to 2.43 Å and 6 O at 2.23 to 2.67 Å.", "atoms_as_element_x_y_z_spin": ["O 0.00 0.00 0.00 0.66", "In 1.14 1.44 -1.13 -0.01", "In 0.79 -1.44 1.39 -0.01", "O 2.15 0.07 0.58 0.26", "In -1.58 -1.05 -1.44 0.00", "In -1.52 1.36 1.33 0.00", "O -0.34 0.57 -2.45 0.02", "O -0.84 -2.42 0.03 0.01", "O -0.22 0.08 2.57 0.00", "O -0.33 2.60 -0.05 0.00", "O -2.67 0.01 0.06 0.04"]}, "spin_on_all_atoms_by_element": {"HSE06": {"In": -0.02, "O": 1.02}, "DD-PBE0": {"In": -0.01, "O": 1.01}, "r²SCAN": {"In": -0.01, "O": 1.01}, "PBEsol": {"In": 0.0, "O": 1.0}}, "isotopes": {"¹⁷O": {"I": "5/2", "γ/2π_MHz/T": -5.774, "Q_barn": -0.0256, "natural_abundance_percent": 0.038, "tests_on_radicals": {"with s-like spin": {"all_electron_a_in_HSE06_MHz": -275, "VASP's_error_percent": {"HSE06": 3, "r²SCAN": 15, "PBEsol": 6}}, "with pure p spin": {"all_electron_a_in_HSE06_MHz": -58.8, "VASP's_error_percent": {"HSE06": 5, "r²SCAN": 69, "PBEsol": 19}}, "VASP's_error_in_b_in_HSE06_percent": 2}}, "¹¹⁵In": {"I": "9/2", "γ/2π_MHz/T": 9.386, "Q_barn": 0.77, "natural_abundance_percent": 95.71, "tests_on_radicals": {"with s-like spin": {"all_electron_a_in_HSE06_MHz": 3007, "VASP's_error_percent": {"HSE06": -3, "r²SCAN": 0, "PBEsol": 1}}, "with pure p spin": {"all_electron_a_in_HSE06_MHz": -489, "VASP's_error_percent": {"HSE06": -3, "r²SCAN": 2, "PBEsol": -2}}, "VASP's_error_in_b_in_HSE06_percent": 0}}}, "about_the_shells": "No symmetry was imposed on the runs. The approximate point group has those of the crystal's operations that keep the nearby atoms within 0.07 Å (0.2 Å in a flexible network, if its bonds match), and the main spins and their couplings within 15%, in HSE06 or on a mesh if one was run. Spins and tensors are averaged over it, since the supercell and its k-point often have less symmetry than the defect. Where they split like nuclei by more than that, the group found is too low. A shell is the nuclei of one element that lie about as far from the defect's middle and whose principal values match within about 5% of the largest, by symmetry or by chance. Its values are their mean, and its place, neighbours and axis are those of one of them. Only the defect's own atoms, those with the most spin and the most strongly coupled are given, and none that lies nearly as close to the defect's image in the next cell. The values are for one frozen structure, whose spin can be gathered on fewer atoms than ESR finds. A real centre that hops or tunnels between like distortions shows their average, and one on another of the host's sites may differ.", "approximate_point_group": "C1", "shells": [{"nucleus": "¹⁷O", "count": 1, "role": "the defect's own and the one with the most spin in HSE06", "place_Å": "0.00 0.00 0.00", "neighbours": "4 In at 2.15 to 2.43 Å and 1 O at 2.23 Å", "spin_on_each_atom": {"HSE06": 0.664, "DD-PBE0": 0.658, "r²SCAN": 0.618, "PBEsol": 0.543}, "spin_in_its_sphere_in_HSE06": {"s": 0.01, "p": 0.561}, "isotropic_a_MHz": {"HSE06": -40.7, "DD-PBE0": -38.8, "r²SCAN": -80.0, "PBEsol": -26.9}, "core's_part_of_a_in_HSE06_MHz": 90.1, "axial_b_MHz": {"HSE06": -104, "DD-PBE0": -103, "r²SCAN": -97.8, "PBEsol": -83.7}, "principal_values_in_HSE06_MHz": [-249, 63.3, 63.0], "axis_of_b_in_HSE06": "0.94 0.10 0.33", "quadrupole_coupling_eQVzz/h_MHz": {"HSE06": -12.3, "DD-PBE0": -12.2, "r²SCAN": -11.3, "PBEsol": -9.59}, "η_in_HSE06": 0.17}, {"nucleus": "¹¹⁵In", "count": 1, "place_Å": "0.79 -1.44 1.39", "from_the_nearest_atom_with_the_most_spin_Å": 2.15, "neighbours": "7 O at 2.15 to 2.33 Å", "spin_on_each_atom": {"HSE06": -0.006, "DD-PBE0": -0.006, "r²SCAN": -0.005, "PBEsol": -0.003}, "spin_in_its_sphere_in_HSE06": {"s": -0.007, "p": -0.006, "d": 0.001}, "isotropic_a_MHz": {"HSE06": -171, "DD-PBE0": -167, "r²SCAN": -155, "PBEsol": -124}, "axial_b_MHz": {"HSE06": -3.76, "DD-PBE0": -3.68, "r²SCAN": -3.2, "PBEsol": -2.1}, "principal_values_in_HSE06_MHz": [-178, -169, -165], "axis_of_b_in_HSE06": "0.40 0.80 -0.44", "quadrupole_coupling_eQVzz/h_MHz": {"HSE06": 136, "DD-PBE0": 136, "r²SCAN": 130, "PBEsol": 132}, "η_in_HSE06": 0.38}, {"nucleus": "¹¹⁵In", "count": 1, "place_Å": "-1.58 -1.05 -1.44", "from_the_nearest_atom_with_the_most_spin_Å": 2.38, "neighbours": "7 O at 2.14 to 2.38 Å", "spin_on_each_atom": {"HSE06": 0.001, "DD-PBE0": 0.001, "r²SCAN": 0.001, "PBEsol": 0.003}, "spin_in_its_sphere_in_HSE06": {"s": -0.006, "p": -0.002, "d": 0.006}, "isotropic_a_MHz": {"HSE06": -157, "DD-PBE0": -154, "r²SCAN": -158, "PBEsol": -107}, "axial_b_MHz": {"HSE06": 4.48, "DD-PBE0": 4.49, "r²SCAN": 3.9, "PBEsol": 4.12}, "principal_values_in_HSE06_MHz": [-162, -161, -148], "axis_of_b_in_HSE06": "0.74 0.42 0.53", "quadrupole_coupling_eQVzz/h_MHz": {"HSE06": 166, "DD-PBE0": 165, "r²SCAN": 156, "PBEsol": 150}, "η_in_HSE06": 0.53}, {"nucleus": "¹⁷O", "count": 1, "place_Å": "2.15 0.07 0.58", "from_the_nearest_atom_with_the_most_spin_Å": 2.23, "neighbours": "4 In at 2.10 to 2.42 Å and 1 O at 2.23 Å", "spin_on_each_atom": {"HSE06": 0.259, "DD-PBE0": 0.26, "r²SCAN": 0.268, "PBEsol": 0.283}, "spin_in_its_sphere_in_HSE06": {"s": 0.011, "p": 0.228}, "isotropic_a_MHz": {"HSE06": -72.9, "DD-PBE0": -71.2, "r²SCAN": -79.1, "PBEsol": -52.5}, "core's_part_of_a_in_HSE06_MHz": 37.1, "axial_b_MHz": {"HSE06": -43.3, "DD-PBE0": -43.5, "r²SCAN": -44.4, "PBEsol": -44.7}, "principal_values_in_HSE06_MHz": [-159, -29.8, -29.4], "axis_of_b_in_HSE06": "0.97 -0.06 0.24", "quadrupole_coupling_eQVzz/h_MHz": {"HSE06": -3.55, "DD-PBE0": -3.58, "r²SCAN": -3.61, "PBEsol": -3.93}, "η_in_HSE06": 0.41}, {"nucleus": "¹¹⁵In", "count": 1, "place_Å": "1.14 1.44 -1.13", "from_the_nearest_atom_with_the_most_spin_Å": 2.15, "neighbours": "7 O at 2.15 to 2.42 Å", "spin_on_each_atom": {"HSE06": -0.008, "DD-PBE0": -0.007, "r²SCAN": -0.006, "PBEsol": -0.004}, "spin_in_its_sphere_in_HSE06": {"s": -0.006, "p": -0.006, "d": 0.001}, "isotropic_a_MHz": {"HSE06": -138, "DD-PBE0": -134, "r²SCAN": -119, "PBEsol": -96.5}, "axial_b_MHz": {"HSE06": -4.46, "DD-PBE0": -4.38, "r²SCAN": -3.62, "PBEsol": -2.45}, "principal_values_in_HSE06_MHz": [-147, -136, -131], "axis_of_b_in_HSE06": "0.27 -0.58 0.77", "quadrupole_coupling_eQVzz/h_MHz": {"HSE06": 152, "DD-PBE0": 152, "r²SCAN": 148, "PBEsol": 154}, "η_in_HSE06": 0.09}, {"nucleus": "¹¹⁵In", "count": 1, "place_Å": "3.39 -1.09 -0.76", "from_the_nearest_atom_with_the_most_spin_Å": 3.64, "neighbours": "6 O at 2.14 to 2.23 Å", "spin_on_each_atom": {"HSE06": -0.001, "DD-PBE0": -0.001, "r²SCAN": -0.001, "PBEsol": 0.001}, "spin_in_its_sphere_in_HSE06": {"s": -0.002, "p": -0.001, "d": 0.001}, "isotropic_a_MHz": {"HSE06": -55.7, "DD-PBE0": -54.1, "r²SCAN": -57.3, "PBEsol": -46.1}, "axial_b_MHz": {"HSE06": 0.96, "DD-PBE0": 1.04, "r²SCAN": 1.13, "PBEsol": 1.68}, "principal_values_in_HSE06_MHz": [-56.8, -56.4, -53.7], "axis_of_b_in_HSE06": "-0.13 0.36 0.92", "quadrupole_coupling_eQVzz/h_MHz": {"HSE06": 149, "DD-PBE0": 149, "r²SCAN": 143, "PBEsol": 144}, "η_in_HSE06": 0.65}, {"nucleus": "¹¹⁵In", "count": 1, "place_Å": "-1.52 1.36 1.33", "from_the_nearest_atom_with_the_most_spin_Å": 2.43, "neighbours": "7 O at 2.18 to 2.43 Å", "spin_on_each_atom": {"HSE06": -0.003, "DD-PBE0": -0.003, "r²SCAN": -0.003, "PBEsol": -0.003}, "spin_in_its_sphere_in_HSE06": {"s": -0.002, "p": -0.002}, "isotropic_a_MHz": {"HSE06": -48.1, "DD-PBE0": -47.2, "r²SCAN": -45.5, "PBEsol": -42.2}, "axial_b_MHz": {"HSE06": -1.01, "DD-PBE0": -0.99, "r²SCAN": -1.05, "PBEsol": -0.8}, "principal_values_in_HSE06_MHz": [-50.2, -47.3, -47.0], "axis_of_b_in_HSE06": "0.05 0.63 0.78", "quadrupole_coupling_eQVzz/h_MHz": {"HSE06": 132, "DD-PBE0": 132, "r²SCAN": 121, "PBEsol": 117}, "η_in_HSE06": 0.23}, {"nucleus": "¹⁷O", "count": 1, "place_Å": "-2.67 0.01 0.06", "from_the_nearest_atom_with_the_most_spin_Å": 2.67, "neighbours": "4 In at 2.14 to 2.21 Å", "spin_on_each_atom": {"HSE06": 0.042, "DD-PBE0": 0.042, "r²SCAN": 0.047, "PBEsol": 0.052}, "spin_in_its_sphere_in_HSE06": {"s": 0.002, "p": 0.039}, "isotropic_a_MHz": {"HSE06": -9.83, "DD-PBE0": -9.53, "r²SCAN": -10.7, "PBEsol": -6.42}, "core's_part_of_a_in_HSE06_MHz": 6.46, "axial_b_MHz": {"HSE06": -7.84, "DD-PBE0": -7.86, "r²SCAN": -8.54, "PBEsol": -8.82}, "principal_values_in_HSE06_MHz": [-25.5, -2.09, -1.87], "axis_of_b_in_HSE06": "0.99 -0.06 -0.09", "quadrupole_coupling_eQVzz/h_MHz": {"HSE06": 1.42, "DD-PBE0": 1.42, "r²SCAN": 1.34, "PBEsol": 1.27}, "η_in_HSE06": 0.63}], "agreement_between_methods": {"about": "Each is against HSE06. The overlap is 1 − Σ|s − s′|/Σ(|s| + |s′|) over all atoms, and is 1 where their spins are the same. The counts and the mean are over the shells above that have a principal value of 5 MHz or more in HSE06, and the mean is of the changes' sizes, in the principal value whose axis lies nearest to that of HSE06's largest. DD-PBE0 has nearly HSE06's share of exact exchange in this host, so their agreement is little test.", "DD-PBE0": {"overlap_of_the_atoms'_spins": 0.99, "shells_with_the_same_sign_of_a": "8 of 8", "same_strongest_shell": true, "mean_change_in_the_largest_principal_value_percent": 2}, "r²SCAN": {"overlap_of_the_atoms'_spins": 0.96, "shells_with_the_same_sign_of_a": "8 of 8", "same_strongest_shell": true, "mean_change_in_the_largest_principal_value_percent": 7}, "PBEsol": {"overlap_of_the_atoms'_spins": 0.88, "shells_with_the_same_sign_of_a": "8 of 8", "same_strongest_shell": true, "mean_change_in_the_largest_principal_value_percent": 20}}, "host_crystal": {"space_group": "Ia-3", "primitive_cell_Å": ["5.0785 5.0785 5.0785", "5.0785 -5.0785 -5.0785", "-5.0785 5.0785 -5.0785"], "supercell_matrix": [[-1, 1, 0], [-1, -1, -2], [-1, -2, -1]], "nearest_image_Å": 14.4}, "run_times": ["a rough start in PBEsol or PBEsol+U, an HSE06 relaxation, and the couplings in HSE06 and then in the three other methods, in VASP (161 atoms): 4,888 s on 32 vCPUs (Intel Xeon)."]}